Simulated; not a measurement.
{"formula": "SeF", "space_group": "P1", "property": "band gap", "method": {"name": "HSE06, without phonons or spin–orbit coupling, but for the values that name the coupling", "program": "dft", "known_error": "In our tests on 150 semiconductors to which it gave 1 to 4 eV, HSE06 missed the measured gap by 0.3 eV on average, and was up to about 1 eV too narrow in ionic ones."}, "notes": ["HSE06's band edges were sought on its k-mesh, at points where the ground state's bands lie at or near their edges, and where its own levels pointed to a narrower gap. So a place that symmetry doesn't fix is usually taken from those bands, and is only rough.", "In our tests on 16 gaps under 4 eV, HSE06 with the coupling was 0.2 eV narrower than measured on average, and it can be 1 eV narrower in an ionic crystal.", "Coordinates of k are in the reciprocal axes of the conventional cell."], "caution": "The crystal's structure or ground state is in some doubt; see the notes after the results.", "values": {"band_gap_eV": 2.33, "gap_type": "indirect", "valence_top_at": "near k = (0.39, 0.43, −0.47)", "conduction_bottom_at": "zone-boundary point k = (0.5, 0, −0.5)", "least_direct_gap_eV": 2.57, "least_direct_gap_at": "zone-boundary point k = (0.5, 0, −0.5)", "band_gap_with_spin_orbit_eV": 2.24}, "structure": {"cell": {"a": 4.871, "b": 4.538, "c": 7.569, "alpha": 100.03, "beta": 103.29, "gamma": 98.06}, "sites": [["Se", "1a", 0, 0, 0], ["Se", "1a", 0.1089, 0.6205, 0.666], ["Se", "1a", 0.4187, 0.0013, 0.233], ["Se", "1a", 0.6628, 0.6648, 0.0945], ["F", "1a", 0.1384, 0.4414, 0.4505], ["F", "1a", 0.4356, 0.895, 0.6951], ["F", "1a", 0.7475, 0.4046, 0.6141], ["F", "1a", 0.944, 0.8885, 0.5719]], "relaxed_in": "r²SCAN+rVV10", "starting_structure": "a calculated one from the Alexandria database"}, "ground_state": {"method": "r²SCAN+rVV10", "program": "dft", "energy_above_hull_meV_per_atom": 38, "band_gap_eV": 1.72, "magnetic_order": "none"}, "notes_on_the_results": {"notes": ["The gap with spin–orbit coupling is HSE06's, less the 0.09 eV that the coupling takes from the gap in r²SCAN on this structure.", "The remaining notes are on the crystal's structure and ground state.", "The crystal's relaxation moved far from the starting structure."]}, "run_times": {"this_property": ["HSE06 single point with band energies (8 atoms, 75 k-points, bands at 6 k-points): 19 s on 16 vCPUs (AMD EPYC).", "r²SCAN single point (8 atoms, 72 k-points): 8 s on 4 vCPUs (AMD EPYC).", "r²SCAN single point (8 atoms, 280 k-points): 13 s on 16 vCPUs (AMD EPYC).", "r²SCAN single point with band energies (8 atoms, 72 k-points, bands at 198 k-points): 11 s on 16 vCPUs (AMD EPYC).", "r²SCAN single point with band energies, 2 runs (8 atoms, 72 k-points): 14 s (bands at 22 k-points) and 15 s (bands at 15 k-points) on 4 vCPUs (AMD EPYC).", "r²SCAN+SOC single point with band energies (8 atoms, 72 k-points, with a search for the band edges over many further k-points): 29 s on 16 vCPUs (AMD EPYC).", "Together these used 22 vCPU-minutes.", "Of these, the runs added for a study of the band edges with spin–orbit coupling (methods run: r²SCAN, r²SCAN+SOC) used 17 vCPU-minutes.", "A calculation may also rest on runs that weren't added for it."]}}